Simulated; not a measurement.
{"formula": "RaLa2FeS5", "space_group": "I4/mcm", "property": "magnetic ordering temperature, exchange couplings and magnons", "method": {"name": "r²SCAN fit to collinear orders' energies, with a classical Monte Carlo", "program": "The DFT code and UppASD 6.0.2", "known_error": "On insulators in our tests, it came within a quarter of the measured ordering temperature for 8 of 17, and was mostly too high."}, "notes": ["The couplings are from the energies of collinear orders, with the relaxed crystal held. 11 runs were made, in cells of up to 36 atoms. The k-meshes have 24 to 75 points.", "The Curie–Weiss temperature is much rougher than an ordering temperature, and can have the wrong sign where couplings compete.", "With the same couplings, quantum spins S would have mean-field and Curie–Weiss temperatures (S + 1)/S times as large as these classical ones.", "For Cr, Mn, Fe and Ni, r²SCAN's couplings are about 1.2 to 2.2 times too strong (judging by Alaei et al., arXiv:2504.15764). Classical spins order too low, which partly hides that in the temperature.", "The values leave out spin–orbit coupling.", "The remaining notes are on the crystal's structure and ground state.", "Nearly all the compounds of Ra from which the hull is built are copies of like elements' compounds, so a missing competing phase is likelier than usual.", "r²SCAN can choose the wrong magnetic order, or give one to a crystal that really has none."], "caution": "Some of these results are doubtful; see the notes after them.", "values": {"neel_temperature_K": null}, "structure": {"cell": {"a": 8.058, "c": 13.627}, "sites": [["Ra", "4a", 0, 0, 0.25], ["La", "8h", 0.1635, 0.6635, 0], ["Fe", "4b", 0, 0.5, 0.25], ["S", "4c", 0, 0, 0], ["S", "16l", 0.1465, 0.6465, 0.364]], "relaxed_in": "r²SCAN", "starting_structure": "a guess, made by putting other elements into another crystal's structure, with its cell estimated from like compounds, by learned potentials and a fit to DFT's volumes"}, "ground_state": {"method": "r²SCAN", "program": "dft", "energy_above_hull_meV_per_atom": 0, "magnetic_order": "antiferromagnetic"}, "notes_on_the_results": {"notes": ["The fit is too poor for any of the figures below to be given as a value. Such a misfit comes from couplings of more than two spins, from orbitals that are filled differently in different orders, or from longer couplings than could be fitted.", "They are fitted to E = −Σ J e·e over pairs of unit vectors, so a positive J favours parallel spins. There are 4 couplings, out to 8.9 Å, which take in those of longer bonds. Of the couplings, 3 are too small to tell from none, and taken as none. The fit misses the energies by 14 meV per spin, where those energies span 120 meV per spin. The spins are Fe 4.0 μB, by the orders' net moments.", "The chief couplings in meV, each with the first atom's number of such neighbours: Fe–Fe +43.1 (2 at 6.81 Å).", "All of one atom's couplings add up to: Fe +86.3 meV.", "In the model this order is stable against every small turn, so no spiral, canting or other order lies lower.", "In a classical Monte Carlo (UppASD) it orders at 8.8 K, against 334 K in mean field. Its couplings of over a twentieth of the strongest join the spins only into chains. The Monte Carlo's figure then rests on what little holds the order together, and on the shape of the sample that was simulated, so it isn't given as a value. Whether and where the real crystal orders would also depend on quantum fluctuations and on the anisotropy, which is left out. The Curie–Weiss temperature is +334 K for these classical spins.", "Magnons, by UppASD's linear spin-wave theory without anisotropy: their band is 86 meV wide, and a softer mode lies below the long waves, so no speed is given for them.", "The remaining notes are on the crystal's structure and ground state.", "The ground state's band edges weren't searched for again with spin–orbit coupling, so its gap with that may be too wide.", "Calculated moments can open a gap as narrow as this crystal's in one that is really a metal, as r²SCAN's do in TaSe₂, though a real gap may also be wider."]}, "run_times": {"this_property": ["r²SCAN single point, 9 runs (36 atoms, spin-polarised): from 51 s (36 k-points) to 3.8 min (24 k-points) on 16 vCPUs (Intel Xeon), summing to 17 min.", "r²SCAN single point, 2 runs (18 atoms, 75 k-points, spin-polarised): 84 s to 2.1 min each on 4 vCPUs (Intel Xeon).", "UppASD, classical Heisenberg Monte Carlo temperature scan with the model's ground state and spin waves (4 spins and 4 couplings per cell, supercells of some thousands of spins): 28 s on 16 vCPUs (AMD EPYC).", "Together these used 5.0 vCPU-hours."]}}